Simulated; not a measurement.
{"formula": "Na5InO4", "space_group": "Pmmn", "property": "Bader charges", "method": {"name": "r²SCAN, with Bader's analysis of the density", "program": "our DFT code", "known_error": "In our tests on over 100 crystals, our DFT code's and VASP's mean charges of an element differed by 0.01 e in the median, and by about 0.3 e at most, in perchlorates, where our DFT code's match a calculation with all the electrons."}, "notes": ["A Bader charge is not an oxidation state: in a salt it's usually smaller, and in an alloy it also counts how the atoms share the space.", "Our own script averages the atoms' charges, and gives any maximum of the density on a bond between two like atoms of a non-metal or metalloid to those atoms.", "The remaining notes are on the crystal's structure and ground state.", "A real form can lie above another if it is made at high pressure or temperature. DFT can also misrank two forms, as r²SCAN puts rutile above anatase, and hcp Co above bcc.", "The gap of an oxide of Zn, Cd, In or tetravalent Sn in r²SCAN is often half the real one."], "structure": {"origin_choice": 2, "cell": {"a": 7.365, "b": 7.573, "c": 5.453}, "sites": [["Na", "2a", 0.25, 0.25, 0.1967], ["Na", "8g", 0.0101, 0.5554, 0.2557], ["In", "2b", 0.25, 0.75, 0.7794], ["O", "4e", 0.25, 0.5166, 0.9828], ["O", "4f", 0.5119, 0.25, 0.4216]], "relaxed_in": "r²SCAN", "starting_structure": "a calculated one from the Materials Project"}, "values": {"mean_charges_e": {"Na": 0.85, "In": 1.64, "O": -1.47}, "mean_basin_volumes_Å3": {"Na": 9.4, "In": 17.2, "O": 22.0}}, "ground_state": {"method": "r²SCAN", "program": "our DFT code", "energy_above_hull_meV_per_atom": 6, "magnetic_order": "none"}, "notes_on_the_results": {"notes": ["The remaining notes are on the crystal's structure and ground state.", "The crystal lies 6 meV per atom above another structure of this formula, one from the Materials Project in space group Pbca."]}, "run_times": {"this_property": ["Our DFT code, r²SCAN single point with Bader charges (20 atoms, 128 k-points): 33 s on 4 vCPUs (AMD EPYC)."]}}